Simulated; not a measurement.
{"formula": "La2MoTe3O12", "space_group": "Pnma", "property": "electronic permittivity and Born charges", "method": {"name": "HSE06 perturbation theory, with the ions held, on the structure from r²SCAN", "program": "dft", "known_error": "In our tests of HSE06 on 19 crystals without moments, the electronic permittivity was typically 2% from the measured one, and at worst 35% too low."}, "notes": ["The indices and the reflectance, at normal incidence, hold well below the gap and above the vibrations, and the polarisability is by Clausius and Mossotti's relation. A single permittivity is a mean over directions, and the single index and the reflectance follow from the mean electronic permittivity. The principal indices are listed lowest first, and the birefringence is their spread.", "Tensors have x along a and y in the plane of a and b, and a Born tensor is that of the atom at its site's listed position, with a row for each direction of the field. An element's sites are numbered in the structure's order.", "The structure's stability wasn't tested in HSE06.", "The values leave out spin–orbit coupling.", "The remaining notes are on the crystal's structure and ground state.", "In a wide-gap oxide of Ti, V, Nb, Ta, Mo or W, the gap in r²SCAN is typically 0 to 15% below the measured edge of absorption, by our tests."], "values": {"electronic_permittivity": 3.67, "refractive_index": 1.92, "principal_refractive_indices": [1.893, 1.915, 1.94], "birefringence": 0.047, "reflectance_below_the_gap": 0.099, "electronic_polarisability_Å3_per_formula_unit": 33.1, "electronic_permittivity_tensor": [[3.58, 0, 0], [0, 3.76, 0], [0, 0, 3.67]], "born_charges_e": [{"site": "La", "mean": 4.47, "tensor": [[4.42, 0.24, -0.07], [0.23, 4.46, 0.14], [0.38, 0.67, 4.52]]}, {"site": "Mo", "mean": 4.29, "tensor": [[3.88, 0, 0.03], [0, 4.84, 0], [0.38, 0, 4.16]]}, {"site": "Te1", "mean": 4.08, "tensor": [[2.93, 0, 0.12], [0, 5.6, 0], [0.02, 0, 3.72]]}, {"site": "Te2", "mean": 3.11, "tensor": [[3.37, -0.07, -0.08], [0.76, 2.54, 0.1], [0.21, 0.23, 3.4]]}, {"site": "O1", "mean": -2.06, "tensor": [[-1.11, 0, 0.26], [0, -1.77, 0], [-0.11, 0, -3.29]]}, {"site": "O2", "mean": -1.66, "tensor": [[-3.03, 0, -0.33], [0, -0.86, 0], [-0.47, 0, -1.08]]}, {"site": "O3", "mean": -2.12, "tensor": [[-3.0, 0, 0.14], [0, -2.24, 0], [-0.44, 0, -1.12]]}, {"site": "O4", "mean": -1.98, "tensor": [[-1.55, 0, 1.24], [0, -1.34, 0], [1.11, 0, -3.05]]}, {"site": "O5", "mean": -2.1, "tensor": [[-1.89, -0.93, 0.18], [-0.08, -3.31, -0.18], [0.08, -0.21, -1.11]]}, {"site": "O6", "mean": -1.99, "tensor": [[-1.01, -0.58, 0.29], [-0.75, -3.39, 1.12], [0.31, 1.19, -1.55]]}, {"site": "O7", "mean": -1.91, "tensor": [[-2.11, -0.44, 0.57], [0.15, -1.16, -0.52], [0.83, -0.05, -2.46]]}, {"site": "O8", "mean": -1.86, "tensor": [[-1.85, 0.31, 0.01], [-0.02, -1.26, 0.13], [0.11, 0.77, -2.46]]}]}, "structure": {"cell": {"a": 7.378, "b": 11.71, "c": 13.64}, "sites": [["La", "8d", 0.0944, 0.084, 0.1303], ["Mo", "4c", 0.3566, 0.25, 0.5952], ["Te", "4c", 0.0345, 0.25, 0.3801], ["Te", "8d", 0.1563, 0.5446, 0.3785], ["O", "4c", 0.0126, 0.25, 0.2433], ["O", "4c", 0.1215, 0.25, 0.5834], ["O", "4c", 0.2886, 0.25, 0.0873], ["O", "4c", 0.4503, 0.25, 0.4737], ["O", "8d", 0.0246, 0.5684, 0.6003], ["O", "8d", 0.0719, 0.6274, 0.1609], ["O", "8d", 0.1764, -0.0024, 0.9725], ["O", "8d", 0.2271, 0.5406, 0.7813]], "relaxed_in": "r²SCAN", "starting_structure": "a measured one from the Crystallography Open Database"}, "ground_state": {"method": "r²SCAN", "program": "dft", "energy_above_hull_meV_per_atom": 0, "magnetic_order": "none"}, "run_times": {"this_property": ["HSE06 single point (72 atoms, 4 k-points): 2.0 min on 16 vCPUs (Intel Xeon).", "HSE06 DFPT permittivity and Born charges with their ground state (72 atoms, 4 k-points, further k-points of its own for the field's response): 7.1 min on 32 vCPUs (Intel Xeon).", "Together these used 4.4 vCPU-hours."]}}